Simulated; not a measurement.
{"formula": "Ca2InBiAs", "space_group": "P2_1/m", "property": "orbital make-up of the electronic states", "method": {"name": "r²SCAN+rVV10, with Löwdin's projections of the states", "program": "our DFT code", "known_error": "In our tests on 61 crystals, our DFT code and VASP agreed within 0.05 eV on a centre and 1 point on a share nine times in ten, but another choice of orbitals often changes a share by 10 to 60% of itself, and typically moves a centre by 0.1 eV, or by 0.3 for an early metal's d and 0.7 for a metal's p."}, "notes": ["Our DFT code projects the states on free atoms' orbitals, made orthogonal by Löwdin's method, and our own script averages over energy, so counts and shares are approximate.", "A shell's centre is the mean energy of the middle 80% of its filled states, over all its element's atoms, and its marks are the means around their 10% and 90% points. Its count includes its share of the bonds, so a formally empty shell has one too.", "Energies are from the Fermi level, and states are counted down to −17 eV. A shell may have gaps between its marks, so its centre is a mean and needn't be a level. Weight in a distant band can pull a mark far out, and the centre too.", "Densities of states are of both spins, and are converged to about 5%, except beside narrow peaks and in dips. Those at the Fermi level are averaged over about 0.1 eV, so beside a steep edge they take in its tail.", "The rest of the states lies in shells that aren't named, such as most elements' outer s, or in no orbital, as between the atoms. Most metals' empty p shells aren't projected on, so their neighbours' counts and shares take in part of that weight.", "The empty d shell of Ca is projected on for the shares, and not for the counts.", "The d shell of Ca is wide enough to take in part of the neighbours' states, so its weight at the Fermi level can be too high.", "These states are calculated without spin–orbit coupling, which would split Bi 6p and In 5p."], "values": {"filled_shells": {"In 5s": {"electrons_per_atom": 1.3, "centre_eV": -5.92, "lower_mark_eV": -9.6, "upper_mark_eV": -1.8}, "In 5p": {"electrons_per_atom": 2.1, "centre_eV": null, "lower_mark_eV": null, "upper_mark_eV": -0.9}, "Bi 6s": {"electrons_per_atom": 1.8, "centre_eV": -10.96, "lower_mark_eV": -12.1, "upper_mark_eV": -6.8}, "Bi 6p": {"electrons_per_atom": 3.9, "centre_eV": -2.49, "lower_mark_eV": -5.0, "upper_mark_eV": -1.0}, "As 4s": {"electrons_per_atom": 1.7, "centre_eV": -11.09, "lower_mark_eV": -11.3, "upper_mark_eV": -9.1}, "As 4p": {"electrons_per_atom": 4.6, "centre_eV": -2.82, "lower_mark_eV": -4.4, "upper_mark_eV": -1.8}}, "states_at_the_fermi_level_per_eV_per_atom": 0.17, "mean_states_per_eV_per_atom_in_ranges_from_the_fermi_level": {"−1.5 to 0 eV": 0.22, "−0.3 to 0 eV": 0.18, "0 to 0.3 eV": 0.17, "0 to 1.5 eV": 0.46}, "shares_at_the_fermi_level_percent": {"Bi 6p": 34, "Ca 3d": 24, "In 5p": 22, "In 5s": 9, "Bi 6s": 3, "As 4p": 3, "the rest": 5}, "states_at_the_fermi_level_per_eV_per_atom_of_its_element": {"Ca 3d": 0.1, "In 5s": 0.075, "In 5p": 0.19, "Bi 6s": 0.028, "Bi 6p": 0.28, "As 4s": 0.003, "As 4p": 0.027}}, "structure": {"cell": {"a": 8.426, "b": 4.426, "c": 8.388, "beta": 116.19}, "sites": [["Ca", "2e", 0.0493, 0.25, 0.3384], ["Ca", "2e", 0.5623, 0.25, 0.701], ["In", "2e", 0.6192, 0.25, 0.0944], ["Bi", "2e", 0.1488, 0.25, 0.9903], ["As", "2e", 0.7212, 0.25, 0.4443]], "relaxed_in": "r²SCAN+rVV10", "starting_structure": "a calculated one from the Alexandria database"}, "ground_state": {"method": "r²SCAN+rVV10", "program": "our DFT code", "energy_above_hull_meV_per_atom": 34, "magnetic_order": "none"}, "notes_on_the_results": {"notes": ["Part of In 5p lies far down, among the s bands, which pull its lower mark down to −10.5 eV, and can pull its centre too, which comes out at −3.89 eV, so neither is given as a value.", "Within 1.5 eV of the Fermi level the density of states, per eV and atom and averaged over about 0.1 eV, is highest (0.79) at +0.90 eV. Within 1.5 eV of the Fermi level it is lowest (0.15) at −0.55 eV."]}, "run_times": {"this_property": ["Our DFT code, r²SCAN+rVV10 single point with density of states, 2 runs (10 atoms, 200 k-points, 1,215-point k-mesh for the density of states): 48 to 51 s each on 16 vCPUs (AMD EPYC).", "Of these, the runs added for the analysis of the shells (methods run: r²SCAN+rVV10) used 13 vCPU-minutes.", "Of these, the runs added for the analysis of the Fermi level (methods run: r²SCAN+rVV10) used 14 vCPU-minutes.", "A calculation may also rest on runs that weren't added for it."]}}